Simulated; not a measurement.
{"formula": "BaPdAuAl2", "space_group": "P4/nmm", "property": "relaxed structure and formation energy", "method": {"name": "r²SCAN", "program": "our DFT code", "known_error": "On alloys and other crystals with few anions or none in our tests, it missed measured formation enthalpies by 0.05 eV per atom and volumes by 1.5% on average. Its competing phases and elements may have used any of our builds. Put on one zero, their energies agreed within 0.13 meV per atom in nine of ten, but about one magnetic run in fifty ended in another state."}, "notes": ["A learned potential took the relaxation's first steps, and DFT finished it. No distortion of lower symmetry was looked for, except any that an order of spins or orbitals brings, so the crystal may be unstable against one.", "The values with spin–orbit coupling rest on a further run, with no atom moved. All the others leave it out. In our tests on six compounds, our DFT code and VASP differed by 0.01 eV per atom on average in the coupling's effect on the formation energy.", "The hull is built from a list of measured and predicted phases of these elements, in the same method. Most of those were relaxed by a learned potential and then loosely by DFT, which in a few left the potential's cell as it was.", "In our tests the cohesive energies of 22 transition metals missed by 0.4 eV per atom on average, and a compound carries its elements' errors in proportion.", "The states at the Fermi level are averaged over about 0.1 eV.", "A label such as Al1 counts that element's sites, in the structure's order.", "The formation energy is relative to bcc Ba, fcc Pd (ferromagnetic in r²SCAN, unlike the real metal; the moments lower that metal by about 10 meV per Pd atom), fcc Au and fcc Al.", "Our list of phases has no other structure of this formula, so none was compared."], "values": {"formation_energy_eV_per_atom": -0.69, "energy_above_hull_meV_per_atom": 102, "cohesive_energy_eV_per_atom": 4.04, "band_gap_eV": 0.0, "states_at_fermi_level_per_eV_per_atom": 0.45, "unenhanced_sommerfeld_coefficient_mJ_per_K2_per_mol_of_atoms": 1.05, "density_g_per_cm3": 7.45, "volume_Å3_per_atom": 22.06, "magnetic_order": "none", "formation_energy_with_spin_orbit_eV_per_atom": -0.705, "band_gap_with_spin_orbit_eV": 0.0, "states_at_fermi_level_with_spin_orbit_per_eV_per_atom": 0.44, "dimensions_of_bonding": 3, "is_polar": false, "nearest_neighbours_Å": {"Pd–Al": 2.54, "Au–Al": 2.66, "Ba–Pd": 3.43}, "neighbours": {"Ba": "4 Pd at 3.43 Å, 4 Au at 3.51 Å and 9 Al (4 at 3.54, 4 at 3.55 and 1 at 3.67 Å)", "Pd": "4 Al at 2.54 Å, 4 Pd at 3.24 Å and 4 Ba at 3.43 Å", "Au": "5 Al (4 at 2.66 and 1 at 2.80 Å) and 4 Ba at 3.51 Å", "Al1": "4 Au at 2.66 Å, 4 Al at 3.24 Å and 4 Ba at 3.54 Å", "Al2": "4 Pd at 2.54 Å, 1 Au at 2.80 Å and 5 Ba (4 at 3.55 and 1 at 3.67 Å)"}, "lowest_mixture_of_other_formulas": [{"formula": "BaAuAl", "space_group": "P2_13", "share_of_atoms": 0.6, "formation_energy_eV_per_atom": -0.702, "structure_is_from": "OQMD"}, {"formula": "PdAl", "space_group": "P2_13", "share_of_atoms": 0.4, "formation_energy_eV_per_atom": -0.926, "structure_is_from": "the Materials Project"}], "energy_above_that_mixture_meV_per_atom": 102}, "structure": {"origin_choice": 2, "cell": {"a": 4.579, "c": 10.524}, "sites": [["Ba", "2c", 0.25, 0.25, 0.2432], ["Pd", "2a", 0.75, 0.25, 0], ["Au", "2c", 0.25, 0.25, 0.6285], ["Al", "2b", 0.75, 0.25, 0.5], ["Al", "2c", 0.25, 0.25, 0.8945]], "relaxed_in": "r²SCAN", "before_relaxation": {"source": "a calculated one from the Open Quantum Materials Database", "space_group": "P4/nmm", "origin_choice": 2, "cell": {"a": 4.607, "c": 10.571}, "sites": [["Ba", "2c", 0.25, 0.25, 0.243], ["Pd", "2a", 0.75, 0.25, 0], ["Au", "2c", 0.25, 0.25, 0.6295], ["Al", "2b", 0.75, 0.25, 0.5], ["Al", "2c", 0.25, 0.25, 0.8936]]}}, "notes_on_the_results": {"notes": ["No lower state came from starting with parallel spins."]}, "run_times": {"relaxation_and_ground_state": ["The learned potential PET-MAD, first guess at the structure, which DFT may not use (10 atoms): 16 s on 4 vCPUs (Intel Xeon).", "Our DFT code, r²SCAN single point, 5 runs (10 atoms): from 5 s (75 k-points, spin-polarised) to 9 s (384 k-points) on 4 vCPUs (AMD EPYC), summing to 34 s.", "Our DFT code, r²SCAN relaxation, 2 runs (10 atoms): 10 s (192 k-points, 6 steps) and 13 s (384 k-points, 5 steps) on 16 vCPUs (AMD EPYC).", "Our DFT code, r²SCAN single point with band energies (10 atoms, 196 k-points, bands at 121 k-points): 5 s on 16 vCPUs (AMD EPYC).", "Our DFT code, r²SCAN single point with density of states (10 atoms, 147 k-points, 1,176-point k-mesh for the density of states): 8 s on 16 vCPUs (AMD EPYC).", "Our DFT code, r²SCAN+SOC single point with density of states (10 atoms, 147 k-points, 1,176-point k-mesh for the density of states): 26 s on 16 vCPUs (Intel Xeon).", "Together these used 20 vCPU-minutes."]}}